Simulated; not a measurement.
{"step": "Al(N(CH3)2)2Cl* → Al(N(CH3)2)2* + Cl*", "face": "CoAl(110)", "about": "Part of a network of reactions for the thermal atomic layer deposition of CoAl on itself. The slab was cut from the crystal at rev-vdW-DF2's lattice (a = 2.839 Å), and is 6.2 Å thick, with its lowest 50% of atoms held and Al and Co outermost. It's the face that NiAl and RhAl have lowest in rev-vdW-DF2, and its surface energy is 5% above that of CoAl's own lowest, (210), at the middle of the film's range of chemical potentials. In rev-vdW-DF2's tests of this slab with Cl, CO and an adatom, a finer k-mesh than the energies' moved an energy of adsorption by up to 0.02 eV (0.8%), a wider cell (where the site was the same) by 0.006 eV (0.3%), and more held layers by 0.04 eV (1.9%), where the percentages are of those energies' mean size. The clean slab has no moment in rev-vdW-DF2, but r²SCAN+rVV10 has a magnetic state that is 41 meV an atom lower, which isn't used.", "method": "Plane-wave PAW DFT in our DFT code. rev-vdW-DF2 made the structures and vibrations, from starts that learned potentials proposed, and r²SCAN+rVV10, optB88-vdW and RPBE are single points on those structures. optB88-vdW is close kin to rev-vdW-DF2, so their agreement shows little, and RPBE has no dispersion, so it binds large fragments too weakly. A star marks what is adsorbed. Each fragment is alone in its cell on a clean face, where a film that grows is crowded and rough. Energies are electronic, with no zero-point energy unless they say so. The slab is Al32Co32, with its lowest 32 atoms held, in a cell of 0.91 nm² by 25 Å, with a dipole correction. Its k-mesh is 2×2 shifted for structures and 3×3 shifted for energies, which are extrapolated from a Gaussian smearing of 0.2 eV. Each energy had a search for lower electronic states. rev-vdW-DF2's also tested for a magnet, and the other methods have spin only where it found one. Wavenumbers are with the slab held still, so by the reduced mass the stretch of a bond to one of its atoms is too low, by up to about half where that atom is much the lighter. Reactants and products are each at their lowest found, and apart, from runs that aren't among those timed here. Free molecules and solids were relaxed in rev-vdW-DF2 too, in cells and meshes of their own, and each method has one cutoff for them and the slab. Atoms count as bonded within 1.22 times the sum of their covalent radii plus 0.1 Å, and hollows of different stacking aren't told apart.", "search": "The learned potential PET-MAD began 18 scans and 40 guesses with the bonds half made, and refined the lowest, which it also tried at 24 other places. Another learned potential climbed from 32 copies of the lowest tops. A second search began from a low pose of Al(N(CH3)2)2Cl* that DFT had relaxed, and DFT also tried pulling that apart. DFT tried 3 of the lowest paths, and a lower one may exist. Moves between sites and conformers are taken to be faster than the step. One calculator jumped between all these structures, which is the likely cause of any warning on its trajectory's energy.", "known_errors": ["Against 15 barriers of small molecules on Ru, Rh, Ir and NiAl, derived from measurements (three are those of functionals that match molecular beams, one of them RPBE), the mean absolute error was 0.41 eV (46% of the mean size) in rev-vdW-DF2, 0.50 (55%) in r²SCAN+rVV10, 0.35 (39%) in optB88-vdW and 0.16 (18%) in RPBE. On average rev-vdW-DF2 put the 7 from the gas 0.56 eV (77%) too low, the 5 splittings on the surface 0.29 eV (31%) too low and the 3 recombinations 0.28 eV (22%) too high. In rev-vdW-DF2, 29 differences between them of over 0.2 eV (0.87 on average) were 58% off, and 86% had the right sign. So rev-vdW-DF2 missed our pass mark (0.2 eV and 25%, with differences under 50% off and 85% right in sign). RPBE met it. Trends between faces are barely tested. No measured case had a halogen, a precursor or a large ligand, or was on Mo or a silicide.", "In all 26 whole reactions that were checked against tabulated enthalpies (of metal halides, carbonyls and RuO₄), all four methods put the way from the gaseous precursor to the film too far uphill, by a mean 1.6 to 1.9 eV a molecule (47% to 57% of the mean size). Their spread doesn't show this error, and how it's shared among the steps is unknown.", "A random 162 steps were searched again on PET-MAD alone, about three times as hard and from another seed. In rev-vdW-DF2 its top was over 0.1 eV lower (about 14% of a typical barrier) in 24, and that much higher in 11. Only 10 of the lower ones were converged saddles that lead to the products, and those were at most 0.5 eV lower.", "As a test of the program alone, VASP made r²SCAN+rVV10 single points on the same structures for 1099 steps of smaller fragments without spin. Its barriers differed from our DFT code's by a mean 0.004 eV (0.6% of their mean size), and by at most 0.03."], "outcome": "The top is a saddle that was converged on DFT's forces, with a negative curvature along its mode. DFT relaxations from its two sides gave the structures before and after it. Those could stop at 0.05 eV/Å, so either may be a shelf and no true minimum.", "top_above_the_reactants_eV": {"rev-vdW-DF2": 0.35, "r²SCAN+rVV10": 0.23, "optB88-vdW": 0.45, "RPBE": 0.29, "range": "0.22 eV, 67% of their mean size (0.22 eV without RPBE)"}, "top_above_the_free_molecule_eV": {"rev-vdW-DF2": -2.26, "r²SCAN+rVV10": -2.46, "optB88-vdW": -2.3, "RPBE": -0.69, "range": "1.77 eV, 92% of their mean size (0.20 eV without RPBE)", "signs": "agree"}, "reaction_energy_eV": {"rev-vdW-DF2": 0.03, "r²SCAN+rVV10": -0.08, "optB88-vdW": 0.18, "RPBE": 0.1, "range": "0.26 eV, of values near zero (0.26 eV without RPBE)", "signs": "differ"}, "rates": {"about": "By transition-state theory, at kT/h over the highest in free energy of the top and the two sides, with no tunnelling, diffusion or count of equivalent paths. Where two fragments meet, a constant is per site, and is to be multiplied by both coverages. The adsorbate's atoms vibrate harmonically on a rigid slab, with imaginary modes and those under 50 cm⁻¹ raised to that, which understates the entropy of what is loosely bound.", "°C": [200, 300, 400], "forward": {"rev-vdW-DF2_zero_point_change_to_the_top_eV": -0.06, "rev-vdW-DF2_prefactor_over_the_top_at_300_°C_per_s": "4.3e+13", "log10_rate_constant_per_s": {"rev-vdW-DF2": [10.4, 11.0, 11.5], "r²SCAN+rVV10": [11.7, 12.1, 12.4], "optB88-vdW": [9.4, 10.2, 10.8], "RPBE": [11.0, 11.5, 11.9], "range": [2.3, 1.9, 1.6], "range_without_RPBE": [2.3, 1.9, 1.6]}}, "backward": {"rev-vdW-DF2_zero_point_change_to_the_top_eV": -0.02, "rev-vdW-DF2_prefactor_over_the_top_at_300_°C_per_s": "1.3e+13", "log10_rate_constant_per_s": {"rev-vdW-DF2": [9.8, 10.4, 10.8], "r²SCAN+rVV10": [9.9, 10.5, 10.9], "optB88-vdW": [10.4, 10.9, 11.3], "RPBE": [11.1, 11.5, 11.8], "range": [1.3, 1.1, 1.0], "range_without_RPBE": [0.6, 0.5, 0.5]}}, "from_the_gas": {"about": "Of an ideal gas that is trapped at every collision, and then either leaves or takes this step, on 15 sites a nm².", "collisions_per_site_and_s_at_10_Pa": [6600.0, 6000.0, 5500.0], "log10_chance_per_collision": {"rev-vdW-DF2": [0.0, 0.0, 0.0], "r²SCAN+rVV10": [0.0, 0.0, 0.0], "optB88-vdW": [0.0, 0.0, 0.0], "RPBE": [0.0, -0.3, -0.9], "range": [0.0, 0.3, 0.9], "range_without_RPBE": [0.0, 0.0, 0.0]}}}, "in_rev-vdW-DF2": {"apart": {"Al(N(CH3)2)2Cl*": "Al to 2 Al and 1 Co; N to 1 Al (×2)", "Al(N(CH3)2)2*": "Al to 2 Al and 2 Co; N to 1 Al (×2)", "Cl*": "Cl to 1 Al and 2 Co"}, "along_the_path": {"before": {"eV_against_the_top_on_the_structures_mesh": -0.02, "parting_Al1–Cl20_Å": 2.39, "bonded": "Al to 2 Al and 2 Co; N to 1 Al; Cl to 1 Co"}, "top": {"eV_against_the_top_on_the_structures_mesh": 0.0, "parting_Al1–Cl20_Å": 2.59, "bonded": "Al to 2 Al and 2 Co; N to 1 Al; Cl to 1 Al and 1 Co"}, "after": {"eV_against_the_top_on_the_structures_mesh": -0.25, "parting_Al1–Cl20_Å": 3.43, "bonded": "Al to 2 Al and 2 Co; N to 1 Al; Cl to 1 Al and 2 Co"}}, "at_the_top": {"bonds_to_the_slab_Å": {"Al1–Co(s)": [2.38, 2.85], "Al1–Al(s)": [2.74, 2.95], "N6–Al(s)": [2.07], "Cl20–Co(s)": [2.34], "Cl20–Al(s)": [2.65]}, "own_bonds_Å": {"Al1–N6": 1.96, "C2–N6": 1.48, "N6–C7": 1.48, "Al1–N15": 1.81, "C11–N15": 1.45, "N15–C16": 1.45, "Al1–Cl20": 2.59}, "bader_charge_e": -0.25, "bader_charges_e": {"Al1": 2.12, "C2": 0.3, "N6": -1.48, "C7": 0.29, "C11": 0.35, "N15": -1.39, "C16": 0.36, "Cl20": -0.72}, "work_function_eV": {"clean": 5.0, "with_it": 4.39}, "d_band_centre_of_the_bonded_atoms_when_clean_eV": -0.72, "largest_move_of_a_slab_atom_Å": 0.32, "wavenumbers_cm-1": "35i 40 58 70 84 95 102 142 157 169 183 196 211 219 239 244 273 279 293 364 373 439 503 619 887 967 1016 1048 1071 1074 1087 1117 1129 1155 1199 1244 1380 1387 1403 1407 1410 1412 1421 1429 1431 1442 1448 1463 2843 2854 2869 2881 2891 2894 2944 2952 2954 2971 2997 3015", "structure_Å": "Al1 0.00 0.00 2.01; C2 1.07 -2.67 3.04; H3 0.90 -2.52 4.12; H4 0.19 -3.17 2.62; H5 1.94 -3.35 2.92; N6 1.34 -1.39 2.36; C7 2.51 -0.77 3.03; H8 2.71 0.23 2.62; H9 2.31 -0.66 4.11; H10 3.41 -1.39 2.88; C11 -0.81 0.26 4.73; H12 -0.21 0.63 5.58; H13 -0.64 -0.83 4.65; H14 -1.88 0.41 4.99; N15 -0.45 0.93 3.49; C16 -0.68 2.36 3.59; H17 -0.35 2.87 2.67; H18 -1.75 2.61 3.74; H19 -0.10 2.80 4.43; Cl20 -1.94 -1.72 2.05; Al(s) -1.90 0.85 -0.08; Al(s) 1.48 -1.55 0.31; Co(s) 0.55 0.79 -0.16; Co(s) -1.06 -1.57 -0.11; Al(s) -3.56 -1.47 -0.02"}}, "notes": ["No barrier was sought between the gas and its adsorbed state."], "run_times": ["a search for a fragment's poses with the learned potential PET-MAD (84 atoms): 1,715 s on 16 vCPUs (Intel Xeon).", "a search for a step's saddles with the learned potential PET-MAD, 2 runs (84 atoms): 500 to 896 s each on 16 vCPUs (AMD EPYC).", "rev-vdW-DF2 search for a saddle and its ends in our DFT code, with the learned potential PET-MAD choosing the steps, 4 runs (84 atoms): 89 to 2,749 s each on 16 vCPUs (AMD EPYC, Intel Xeon).", "rev-vdW-DF2 relaxation of a slab in our DFT code (64 atoms): 17 s on 16 vCPUs (AMD EPYC).", "rev-vdW-DF2 single point on a slab in our DFT code, with a search for lower electronic states, 3 runs (64 to 84 atoms): 11 to 779 s each on 16 vCPUs (AMD EPYC, Intel Xeon).", "r²SCAN+rVV10 single point on a slab in our DFT code, with a search for lower electronic states, 2 runs (64 to 84 atoms): 66 to 202 s each on 16 vCPUs (AMD EPYC, Intel Xeon).", "optB88-vdW single point on a slab in our DFT code, with a search for lower electronic states, 2 runs (64 to 84 atoms): 23 to 31 s each on 16 vCPUs (AMD EPYC).", "RPBE single point on a slab in our DFT code, with a search for lower electronic states, 2 runs (64 to 84 atoms): 18 to 29 s each on 16 vCPUs (AMD EPYC).", "searches for saddles and their ends with a learned potential, and not DFT (84 atoms): 24 s on one shared H100.", "rev-vdW-DF2 force constants of an adsorbate by finite differences in our DFT code, 4 runs (84 atoms): 291 to 753 s each on 16 vCPUs (AMD EPYC, Intel Xeon)."]}